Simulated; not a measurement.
{"reaction": "VCp2 → VCp + Cp", "what": "Loss of Cp from bis(cyclopentadienyl)vanadium as a radical, in the gas", "ligands": {"Cp": "cyclopentadienyl"}, "about": "Each species is calculated as one uncharged molecule in vacuum, in its lowest form found, whatever its form in a real solid, liquid or vapour. Molecules are chosen to fill series, and some have never been made.", "series": ["Loss of Cp from MCp2 as a radical, in the gas", "Loss of X from VX2 as a radical, in the gas"], "method": {"program": "The DFT code, in Gaussian basis sets, with all electrons and scalar relativity (X2C).", "structures": "Shapes, conformers and spins were searched with the learned potential OrbMol-v2. The lowest few of each spin were then relaxed in PBE0-D3(BJ), which also gave the harmonic vibrations. That used x2c-TZVPPall on C and H, and the energies' basis on other atoms.", "energies": "Single points on those structures, each with a search for lower electronic states, in x2c-TZVPPall (quadruple zeta from K on) with added diffuse functions, and with no counterpoise correction. Open shells are unrestricted, and so is a singlet where that lowers it. Each species has the spin that is lowest in ωB97M-V, which is the main method. ωB97M(2) is a double hybrid. Its second-order term can fail badly for a partly filled d shell, above all in the first row.", "CCSD(T)": "On restricted Hartree–Fock orbitals, in x2c-TZVPPall, plus MP2's change on going to x2c-QZVPPall with added diffuse functions. Hf to Hg instead have cc-pwCVTZ-PP and cc-pwCVQZ-PP, with core potentials. The valence is correlated, with any shells just under it, and the rest is frozen. It isn't extrapolated to a complete basis.", "thermal_terms": "An ideal gas at 1 bar, of rigid rotors with PBE0-D3(BJ)'s unscaled harmonic vibrations. The entropy of modes under about 100 cm⁻¹ is damped by Grimme's formula. Only one conformer counts, so entropies and free energies of floppy molecules are rough. All the methods share these terms, and the spin–orbit shift.", "charges_and_bond_orders": "Intrinsic charges and spin populations come from the DFT code's own form of intrinsic atomic orbitals, and bond orders are Wiberg–Mayer indices in similar orbitals.", "spin_orbit_coupling": "Only degenerate radicals' first-order lowering is counted, from their PBE0 orbitals, or for a free atom from the DFT code's built-in PBE atom."}, "check_against_measurements": "This reaction counts as unchecked, as the check had too few cases like it. On 30 measured transition metals' bond enthalpies (nearly all to F, Cl or methyl, and none of them to Zr or Hf), ωB97M-V is off by a mean of 18 kJ/mol (4.8%), and passes the marks that were set beforehand.", "check_of_the_search": "Of 139 random reactions that were searched again, with 2.5 times the effort and other random starts, 0 of 263 species and 2 of 32 saddles came out over 4 kJ/mol lower. The largest fall in a barrier was 41 kJ/mol (13%). The reaction enthalpies moved by a mean of 0.1 kJ/mol (0.04%). That leaves out 1 whose repeat hadn't ended.", "products_less_reactants": {"enthalpy_at_298_K_kJ_per_mol": {"ωB97M-V": 503.1, "PBE0-D3(BJ)": 486.8, "r²SCAN-D4": 486.5, "ωB97M(2)": 508.3, "CCSD(T)": 508.0}, "agreement": "The 5 values agree on its sign. They span 22 kJ/mol, or 4% of ωB97M-V's.", "its_parts_kJ_per_mol": {"ωB97M-V electronic energy": 516.4, "spin–orbit shift": 0.0, "PBE0-D3(BJ) zero-point energy": -17.4, "heating to 298 K": 4.1}, "PBE0-D3(BJ)_entropy_at_298_K_J_per_mol_K": 206, "ωB97M-V_Gibbs_energy_at_1_bar_kJ_per_mol": {"298 K": 442, "500 K": 399, "700 K": 357}, "D3(BJ)_dispersion's_part_of_PBE0's_value_kJ_per_mol": 15.6}, "the_broken_bond_in_PBE0-D3(BJ)": {"ligand": "Cp", "binds": "by 5 of its 5 possible donor atoms", "distances_Å": {"V–C": [2.267, 2.267, 2.267, 2.268, 2.268]}, "sum_of_those_bonds'_orders": 1.17, "ligand's_intrinsic_charge_e": -0.5, "ligand's_Bader_charge_e": -0.61, "electronic_energy_to_part_the_unrelaxed_fragments_kJ_per_mol": 518, "their_relaxation_afterwards_kJ_per_mol": {"the rest": 0, "the ligand": -18}}, "ceilings_on_the_rate": {"method": "A rough ceiling, as no path was searched: the equilibrium constant, times the rate at which the two products would rejoin if every collision of hard spheres 5 Å across did so, and at most kT/h. A barrier to rejoining, a change of spin or the need to line up makes the real rate lower, perhaps by powers of ten. It's the forward rate alone, in the high-pressure limit, so a small molecule at a reactor's pressure can be far slower, and a surface far faster. The rates aren't checked against measurements, and an error of 10 kJ/mol changes one 8-fold at 300 °C. The methods share their entropies, whose error can be tenfold too, and isn't in the spread.", "200 °C": {"log10_of_the_rate_per_s": {"PBE0-D3(BJ)": -33.1, "r²SCAN-D4": -33.1, "ωB97M(2)": -35.5, "CCSD(T)": -35.4}, "spread_across_methods_in_powers_of_ten": 2.4, "in_ωB97M-V": {"set_by": "the products' parting", "ΔH_kJ_per_mol": 503, "log10_of_the_prefactor_of_exp(−ΔH/RT)_per_s": 20.6}}, "300 °C": {"log10_of_the_rate_per_s": {"PBE0-D3(BJ)": -23.7, "r²SCAN-D4": -23.7, "ωB97M(2)": -25.7, "CCSD(T)": -25.7}, "spread_across_methods_in_powers_of_ten": 2.0, "in_ωB97M-V": {"set_by": "the products' parting", "ΔH_kJ_per_mol": 502, "log10_of_the_prefactor_of_exp(−ΔH/RT)_per_s": 20.5}}, "400 °C": {"log10_of_the_rate_per_s": {"PBE0-D3(BJ)": -17.2, "r²SCAN-D4": -17.2, "ωB97M(2)": -18.8, "CCSD(T)": -18.8}, "spread_across_methods_in_powers_of_ten": 1.7, "in_ωB97M-V": {"set_by": "the products' parting", "ΔH_kJ_per_mol": 501, "log10_of_the_prefactor_of_exp(−ΔH/RT)_per_s": 20.4}}}, "species": [{"species": "VCp2", "name": "bis(cyclopentadienyl)vanadium", "formula": "C10H10V", "spin": "quartet", "⟨S²⟩_in_ωB97M-V": 3.766, "spins_tried": ["doublet", "quartet"], "electronic_energies_of_other_low_spins_over_this_one_kJ_per_mol": {"broken-symmetry doublet (a mixture of spins, with ⟨S²⟩ = 1.75 in ωB97M-V)": {"ωB97M-V": 72.5, "PBE0-D3(BJ)": 69.2, "r²SCAN-D4": 63.6, "ωB97M(2)": 70.8}}, "starts_relaxed": {"by the learned potential": 38, "by DFT, until clearly higher": 2}, "in_PBE0-D3(BJ)": {"bonds_to_the_centre": [{"ligand": "Cp", "count": 2, "binds": "by 5 of its 5 possible donor atoms", "distances_Å": {"V–C": [2.267, 2.267, 2.267, 2.268, 2.268]}, "sum_of_those_bonds'_orders": 1.17, "ligand's_intrinsic_charge_e": -0.5}], "angles_degrees": {"Cp–V–Cp": [180]}, "centre's_charge_e": {"intrinsic": 1.01, "Bader": 1.24}, "centre's_intrinsic_spin_population": 2.94, "dipole_moment_D": 0.0, "highest_filled_level_eV": -5.4, "orbital_gap_eV": 4.85, "zero_point_energy_kJ_per_mol": 442.9, "entropy_at_298_K_J_per_mol_K": 387, "strongest_harmonic_infrared_bands_[cm⁻¹,km/mol]": [[391, 8], [800, 218], [1034, 63], [1152, 8], [3253, 12]], "atoms_Å": "V 0.000 0.000 0.000; C 1.596 1.581 -0.312; C 1.016 1.784 0.963; C 1.286 0.642 1.753; C 2.033 -0.267 0.967; C 2.224 0.313 -0.309; H 1.564 2.271 -1.140; H 0.463 2.656 1.276; H 0.975 0.490 2.775; H 2.390 -1.235 1.284; H 2.754 -0.134 -1.137; C -1.046 -1.292 -1.542; C -1.225 -1.889 -0.272; C -1.968 -0.993 0.531; C -2.249 0.158 -0.242; C -1.679 -0.027 -1.524; H -0.517 -1.725 -2.378; H -0.856 -2.857 0.031; H -2.267 -1.157 1.555; H -2.800 1.025 0.088; H -1.716 0.676 -2.342"}}, {"species": "VCp", "name": "(cyclopentadienyl)vanadium", "formula": "C5H5V", "spin": "quintet", "⟨S²⟩_in_ωB97M-V": 6.015, "spins_tried": ["singlet", "triplet", "quintet"], "electronic_energies_of_other_low_spins_over_this_one_kJ_per_mol": {"broken-symmetry triplet (a mixture of spins, with ⟨S²⟩ = 2.95 in ωB97M-V)": {"ωB97M-V": 19.0, "PBE0-D3(BJ)": 41.6, "r²SCAN-D4": 51.3, "ωB97M(2)": 37.8}}, "starts_relaxed": {"by the learned potential": 38, "by DFT, until clearly higher": 3}, "in_PBE0-D3(BJ)": {"bonds_to_the_centre": [{"ligand": "Cp", "count": 1, "binds": "by 5 of its 5 possible donor atoms", "distances_Å": {"V–C": [2.283, 2.284, 2.284, 2.285, 2.285]}, "sum_of_those_bonds'_orders": 1.3, "ligand's_intrinsic_charge_e": -0.45}], "centre's_charge_e": {"intrinsic": 0.45, "Bader": 0.55}, "centre's_intrinsic_spin_population": 3.98, "dipole_moment_D": 1.72, "highest_filled_level_eV": -4.0, "orbital_gap_eV": 2.34, "zero_point_energy_kJ_per_mol": 220.1, "entropy_at_298_K_J_per_mol_K": 308, "strongest_harmonic_infrared_bands_[cm⁻¹,km/mol]": [[266, 86], [346, 12], [818, 152], [1037, 21], [3254, 2]], "atoms_Å": "V 0.000 0.000 0.000; C 0.877 1.281 1.674; C -0.528 1.278 1.817; C -0.937 -0.047 2.083; C 0.215 -0.864 2.104; C 1.337 -0.043 1.852; H 1.491 2.141 1.450; H -1.177 2.136 1.723; H -1.954 -0.381 2.226; H 0.233 -1.931 2.266; H 2.363 -0.372 1.788"}}, {"species": "Cp", "name": "cyclopentadienyl radical", "formula": "C5H5", "smiles": "[CH]1C=CC=C1", "spin": "doublet", "⟨S²⟩_in_ωB97M-V": 0.767}], "run_times": ["search over shapes, conformers and spins, with the learned potential OrbMol-v2, 3 runs (10 to 21 atoms): 20 to 138 s each on 4 vCPUs (AMD EPYC).", "PBE0-D3(BJ) relaxations and vibrations, in the DFT code (21 atoms): 2,083 s on 8 vCPUs (AMD EPYC).", "single points in four functionals, with PBE0's charges and bond orders, in the DFT code, 2 runs (21 atoms): 350 to 1,426 s each on 8 vCPUs (AMD EPYC).", "PBE0-D3(BJ) relaxations and vibrations, in the DFT code, 2 runs (10 to 11 atoms): 28 to 1,107 s each on 4 vCPUs (AMD EPYC).", "single points in four functionals, with PBE0's charges and bond orders, in the DFT code, 3 runs (10 to 11 atoms): 54 to 911 s each on 4 vCPUs (AMD EPYC).", "CCSD(T) in a triple-zeta basis, and MP2 in a quadruple-zeta one, in the DFT code (21 atoms): 99 s on one H200.", "CCSD(T) in a triple-zeta basis, and MP2 in a quadruple-zeta one, in the DFT code (11 atoms): 544 s on 16 vCPUs (AMD EPYC).", "CCSD(T) in a triple-zeta basis, and MP2 in a quadruple-zeta one, in the DFT code (10 atoms): 66 s on 8 vCPUs (AMD EPYC).", "PBE0-D3(BJ) single points of the two unrelaxed fragments, in the DFT code (11 atoms): 17 s on 8 vCPUs (AMD EPYC)."]}